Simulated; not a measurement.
{"formula": "HBr", "space_group": "Cmc2_1", "property": "effective masses", "method": {"name": "r²SCAN+rVV10 without spin–orbit coupling or phonons, as the bare bands' conductivity masses, averaged over each edge's carriers at 300 K", "program": "The DFT code and BoltzTraP2 26.3.1", "known_error": "We have no test on crystals of molecules, whose masses depend strongly on the functional, and whose real carriers often hop as small polarons."}, "notes": ["A carrier's mass is the harmonic mean over directions.", "The distance to the next band is the least at one k-point, among the states within 0.1 eV of the edge.", "The remaining notes are on the crystal's structure and ground state.", "In a crystal of molecules, the gap in r²SCAN+rVV10 was typically 35 to 45% narrower than by G₀W₀ in our tests."], "values": {"electron_mass_mₑ": 0.41, "electron_masses_by_direction_mₑ": {"along c": 0.35, "along b": 0.38, "along a": 0.57}, "electron_density_of_states_mass_mₑ": 0.42, "effective_density_of_conduction_states_at_300_K_per_cm3": 6.9e+18, "conduction_bottom_at": "Γ", "distance_to_the_next_conduction_band_eV": 0.3, "hole_mass_mₑ": 1.4, "hole_masses_by_direction_mₑ": {"along a": 0.65, "along b": 3.3, "along c": 4.0}, "hole_density_of_states_mass_mₑ": 1.9, "effective_density_of_valence_states_at_300_K_per_cm3": 6.8e+19, "valence_top_at": "Γ", "distance_to_the_next_valence_band_eV": 0.36}, "structure": {"cell": {"a": 6.11, "b": 5.225, "c": 5.385}, "sites": [["H", "4a", 0, 0.0599, 0], ["Br", "4a", 0, 0.2573, 0.1896]], "relaxed_in": "r²SCAN+rVV10", "starting_structure": "a measured one, of the deuterated compound, from the Crystallography Open Database"}, "ground_state": {"method": "r²SCAN+rVV10", "program": "dft", "energy_above_hull_meV_per_atom": 0, "magnetic_order": "none"}, "notes_on_the_results": {"notes": ["The remaining notes are on the crystal's structure and ground state.", "Its volume ends 8% smaller than in the measured structure from which it began. The calculation leaves out thermal and zero-point expansion."]}, "run_times": {"this_property": ["r²SCAN+rVV10 single point with band energies, 5 runs (4 atoms, 108 k-points): from 7 s (bands at 250 k-points) to 13 s (bands at 320 k-points) on 4 vCPUs (AMD EPYC), summing to 51 s.", "BoltzTraP2, band interpolation and Boltzmann transport (4 atoms, 4 bands, 614 irreducible k-points): 7 s on 4 vCPUs (AMD EPYC).", "Together these used 3.9 vCPU-minutes."]}}